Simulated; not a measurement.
{"formula": "Ag2GeS3", "space_group": "Cmc2_1", "property": "Seebeck coefficient against doping and temperature", "of": {"carriers": "holes"}, "method": {"name": "Boltzmann equation at a constant relaxation time, on HSE06's bands with spin–orbit coupling, as our own script fitted them to its levels and r²SCAN's", "program": "The DFT code and BoltzTraP2 26.3.1", "known_error": "In our tests on 16 doped crystals with gaps under 1 eV in r²SCAN, it missed 66 measured coefficients by 20 μV/K in the median, and nine in ten by under 70."}, "notes": ["BoltzTraP2 interpolated the bands from 135 k-points that symmetry leaves distinct, and misses further points near the edges by about 2 meV.", "Each mass is that of one parabolic band with as many holes and the same conductivity or Seebeck coefficient.", "The values without an axis are for grains of all orientations side by side.", "While one sign of carrier conducts, the coefficient depends on how the relaxation time changes with energy, and not on its length. The second set of values has scattering in proportion to the density of states, which in doped crystals missed measurements by more, nearly always falling short, and sometimes had the wrong sign.", "Doping only moves the Fermi level in the static crystal's bands, which is crude at 10²¹ per cm³. Phonon drag and polarons are left out, and whether the crystal can be so doped or so heated isn't calculated.", "The remaining notes are on the crystal's structure and ground state.", "r²SCAN puts Cu's and Ag's filled d levels too high, so such a compound's gap is typically 0.6 to 1.1 eV too narrow, and can close."], "caution": "Some of these results are doubtful; see the notes after them.", "values": {"net_doping_per_cm3": [1e+18, 1e+19, 1e+20, 1e+21], "seebeck_coefficient_microvolt_per_K": {"300 K": [558, 360, 170, 58], "600 K": [649, 451, 258, 110], "900 K": [715, 517, 322, 152]}, "seebeck_coefficient_with_scattering_by_density_of_states_microvolt_per_K": {"300 K": [514, 319, 139, -4], "600 K": [590, 392, 197, 25], "900 K": [638, 441, 244, 64]}, "seebeck_coefficient_by_axis_microvolt_per_K": {"a": {"300 K": [550, 353, 160, 21], "600 K": [621, 423, 227, 68], "900 K": [678, 480, 285, 118]}, "b": {"300 K": [573, 377, 193, 79], "600 K": [685, 487, 294, 131], "900 K": [746, 548, 352, 170]}, "c": {"300 K": [565, 368, 178, 79], "600 K": [672, 474, 282, 134], "900 K": [739, 541, 346, 170]}}, "conductivity_over_relaxation_time_1e18_per_ohm_m_s": {"300 K": [0.025, 0.25, 2.4, 18], "600 K": [0.022, 0.22, 2.1, 17], "900 K": [0.018, 0.18, 1.7, 14]}, "conductivity_over_relaxation_time_by_axis_1e18_per_ohm_m_s": {"a": {"300 K": [0.042, 0.42, 4.0, 20], "600 K": [0.032, 0.32, 3.1, 17], "900 K": [0.023, 0.23, 2.2, 14]}, "b": {"300 K": [0.011, 0.11, 1.2, 15], "600 K": [0.012, 0.12, 1.3, 13], "900 K": [0.012, 0.12, 1.2, 11]}, "c": {"300 K": [0.02, 0.2, 2.0, 20], "600 K": [0.02, 0.2, 2.0, 19], "900 K": [0.018, 0.18, 1.8, 17]}}, "undoped_seebeck_coefficient_microvolt_per_K": {"900 K": -658}, "undoped_seebeck_coefficient_with_scattering_by_density_of_states_microvolt_per_K": {"900 K": -896}, "undoped_seebeck_coefficient_by_axis_microvolt_per_K": {"a": {"900 K": -511}, "b": {"900 K": -718}, "c": {"900 K": -719}}, "undoped_conductivity_over_relaxation_time_1e18_per_ohm_m_s": {"900 K": 0.00026}, "undoped_conductivity_over_relaxation_time_by_axis_1e18_per_ohm_m_s": {"a": {"900 K": 0.00022}, "b": {"900 K": 0.00022}, "c": {"900 K": 0.00033}}, "undoped_carriers_of_each_sign_per_cm3": {"900 K": 2100000000000000.0}, "fermi_level_below_the_valence_band_top_eV": {"300 K": [-0.1, -0.04, 0.03, 0.19], "600 K": [-0.26, -0.14, -0.02, 0.17], "900 K": [-0.46, -0.28, -0.09, 0.13]}, "conductivity_mass_in_electron_masses": {"300 K": [1.1, 1.1, 1.2, 1.6], "600 K": [1.3, 1.3, 1.3, 1.7], "900 K": [1.6, 1.6, 1.6, 2.0]}, "seebeck_mass_in_electron_masses": {"300 K": [1.6, 1.6, 1.6, 2.0], "600 K": [1.7, 1.7, 1.7, 2.0], "900 K": [1.9, 1.9, 1.9, 2.1]}, "highest_power_factor_over_relaxation_time_1e10_W_per_m_K2_s": {"300 K": 7.0, "600 K": 20, "900 K": 33}, "doping_at_that_power_factor_per_cm3": {"300 K": 1e+20, "600 K": 1e+21, "900 K": 1e+21}, "seebeck_coefficient_at_that_power_factor_microvolt_per_K": {"300 K": 159, "600 K": 110, "900 K": 152}, "gap_of_these_bands_eV": 1.62}, "structure": {"cell": {"a": 11.823, "b": 7.039, "c": 6.45}, "sites": [["Ag", "8b", 0.1553, 0.1472, 0], ["Ge", "4a", 0, 0.3411, 0.4718], ["S", "4a", 0, 0.3587, 0.8354], ["S", "8b", 0.1563, 0.196, 0.389]], "relaxed_in": "r²SCAN", "starting_structure": "a calculated one from the Materials Project"}, "ground_state": {"method": "r²SCAN", "program": "dft", "energy_above_hull_meV_per_atom": 0, "magnetic_order": "none"}, "notes_on_the_results": {"notes": ["The bands are r²SCAN's, corrected by a fit to HSE06's own levels at 38 k-points. Near the edges the fit misses a point that is left out of it by about 3 meV, on average.", "The bands have a gap of 1.62 eV, against a gap of 0.92 eV in r²SCAN with spin–orbit coupling.", "Within 0.3 eV of their top, the valence bands have maxima at a point near k = (1, 0.2, 0) (2 valleys, with one spin), at the zone-boundary point k = (1, 0, 0) (one valley, with one spin, 0.01 eV lower), at Γ (one valley, 0.15 eV lower), at Γ (one valley, 0.20 eV lower) and further off at other points. Here k is in the reciprocal axes of the conventional cell. Valleys with a barrier of under 15 meV between them count as one. Where the coupling parts the spins, a valley that is named for a point may lie beside it.", "The undoped values hang on the gap, and the coefficient above all on the assumption that electrons and holes have the same relaxation time. At 900 K they hold only for a perfect crystal, since a real one's defects can outnumber so few carriers. At 900 K the coefficient can be tens of μV/K off, since the sums count no state over 18 kT from the Fermi level. At 300 and 600 K the gap is too wide for the sums to give them.", "The highest power factor is sought among the dopings of 10¹⁷ to 10²¹ per cm³ that give the coefficient the carriers' own sign, and leave the Fermi level within 0.5 eV of the gap. At 600 and 900 K it is still rising at one of those limits."]}, "run_times": {"this_property": ["r²SCAN+SOC single point with band energies, 6 runs (12 atoms, 72 k-points): from 26 s (bands at 12 k-points) to 2.5 min (bands at 99 k-points) on 16 vCPUs, summing to 7.3 min.", "Gaussian-process model of a hybrid's correction to the bands, 3 runs: 1 to 2 s each on 4 vCPUs (Intel Xeon), summing to 5 s.", "HSE06+SOC single point with band energies, 3 runs (12 atoms, 3×3×3 k-mesh, light settings): from 4.3 min (bands at 9 k-points) to 5.3 min (bands at 12 k-points) on 32 vCPUs (AMD EPYC), summing to 14 min.", "BoltzTraP2, band interpolation and Boltzmann transport (12 atoms, 16 bands, 135 irreducible k-points): 10 s on 4 vCPUs (Intel Xeon).", "BoltzTraP2, band interpolation and search for valleys (12 atoms, 16 bands, 135 irreducible k-points): 7 s on 4 vCPUs (Intel Xeon).", "Together these used 9.5 vCPU-hours."]}}